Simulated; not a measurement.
{"film": "amorphous Y₂Si₂O₇", "guest": "Rh", "charge": "+1", "method": "Plane-wave PAW DFT in our DFT code, at Γ, in fixed periodic cells with one added atom of the guest. Many starts were proposed by a learned potential, and r²SCAN found every structure here, with a cutoff of 330 eV, coarse grids and a held total spin. Energies are single points at those structures, with a free spin and the program's search for lower electronic states, in r²SCAN, r²SCAN+rVV10 and PBEsol at 570 eV, and in HSE06 and DD-PBE0 at 510 eV. (The cutoffs are smooth, and the program's warnings quote their upper ends, 10% higher.) Another method may prefer another site, spin or path than r²SCAN's. DD-PBE0 is PBE0 with 1/ε∞ of exact exchange, here 0.32. A full shell with a wide gap was tested for a magnetic state only in r²SCAN. There is no spin–orbit coupling, and no thermal or zero-point term. A cell's highest filled and lowest empty Kohn–Sham levels are given where they lie at the guest, shifted for its images, which can put them outside the gap.", "cells": "The film is modelled by 5 periodic cells, with no surface, which were chosen from 8 for a low energy and a wide gap. They were quenched from the melt, with springs to keep hot anions from pairing: 5 by the learned potential NEP89, under 1 GPa, at a median of about 9 K/ps. The learned potential PET-MAD-S 1.6 then annealed each briefly and kept whichever of 210 or more local disturbances lowered it, and r²SCAN+rVV10 relaxed it to zero stress. This record uses 2 of them.", "check_against_measurements": "This film and charge haven't been checked. In the method's main check, which it missed, singly charged ions' barriers in SiO₂ and As₂Se₃ were about a quarter too low. Six looser comparisons were from 56% too low to 31% too high, and four disputed or doubtful measurements were missed by factors of 2 to 9.", "known_errors": "Cells' barriers scatter by a median 21% of their mean. A missed chain leaves a barrier too high, and a missed site too low. Searched twice as hard from another seed, 11 barriers under 2.8 eV moved by a mean of 7% (37% at worst). Higher ones are usually too high: 11 moved by a mean of 12% (39% at worst), mostly downwards. The RPA, at r²SCAN's structures, differed from 113 full shells' barriers by a mean of 4%, and VASP's r²SCAN from 14 barriers by 1%. In cells four times as large, 9 barriers at charge +1 moved by a mean of 1.4%, and 3 other saddles weren't found again. Real films have rarer and deeper traps, and other defects, than a few small cells do.", "film_alone": {"atoms_in_a_cell": {"O": 70, "Si": 20, "Y": 20}, "density_g_per_cm3": 4.04, "r²SCAN_permittivity_at_Γ_as_a_median_of_three_cells": {"static": 10.99, "optical": 3.09}, "gap_at_Γ_eV": {"r²SCAN": 4.9, "r²SCAN+rVV10": 4.79, "PBEsol": 4.26, "HSE06": 6.02, "DD-PBE0": 7.46}}, "definitions": "A cell's barrier is the highest top on the lowest chain of hops found that takes the guest from its lowest site to a site at least 10 Å away, and counts from the lowest site. The search, in r²SCAN, pulled the guest from the low sites in many directions, ran elastic bands between some of them, converged the saddles that mattered, and relaxed to both sides of each. The other methods were run only at the first site and r²SCAN's one or two highest tops, so they can miss their own highest. It's that atom's own barrier, with no field and no other defect. The charge is the whole cell's, and the barrier has no correction for its images. The film's strain energy is that of its atoms as they stand, with the guest taken away, over the untouched film. Its lasting change compares the last site with the first, each emptied and relaxed. Two of the film's atoms count as bonded up to 0.33 Å over their covalent radii's sum, unless both are Si, Ge, B or P and they share two or more N, O or C neighbours. A bond is listed as broken or made only if their distance also changes by over 0.5 Å, and a metal's contacts with metals, Si or Ge aren't listed.", "this_charge's_mean_energy_over_the_stablest_at_mid-gap_eV": {"r²SCAN": 0.07, "HSE06": 0.35}, "methods_spread_percent_of_r²SCAN's": 4, "methods_agree_on_the_cells'_order": true, "rates": {"about": "log₁₀ of the rate a second of such a move, from each method's mean barrier, with an assumed prefactor of 10¹³ a second, no field, and the film and the charge unchanged. An error of 0.2 eV is 1.5 powers of ten at 400 °C.", "100 °C": {"r²SCAN": -25.1, "r²SCAN+rVV10": -25.4, "PBEsol": -25.2, "HSE06": -24.0, "DD-PBE0": -24.1, "r²SCAN's_slowest_and_fastest_cells": [-38.9, -11.3]}, "400 °C": {"r²SCAN": -8.1, "r²SCAN+rVV10": -8.3, "PBEsol": -8.2, "HSE06": -7.5, "DD-PBE0": -7.6, "r²SCAN's_slowest_and_fastest_cells": [-15.8, -0.5]}}, "by_cell": {"cell 1": {"search": "9 paths that a learned potential proposed, 507 pulls and 22 bands met 258 sites and 66 converged saddles, in 20,932 force calls, of which the last 9,799 gained little or nothing.", "r²SCAN": {"lowest_site": {"film's_bonds_changed": {"broken": {"Y–O": 5}, "made": {"Y–O": 3}}, "neighbours_Å": "O 2.04, O 2.04, O 2.14, O 2.19", "guest's_Bader_charge_e": 0.47, "cell's_moment_μB": 0, "highest_filled_level": {"over_the_film's_valence_edge_eV": 1.92, "share_on_the_guest": 0.78}, "lowest_empty_level": {"over_the_film's_valence_edge_eV": 4.47, "share_on_the_guest": 0.56}, "film's_strain_energy_eV": 1.96}, "highest_top": {"distance_from_the_lowest_site_Å": 3.7, "film's_bonds_changed_since_then": {"broken": {"Y–O": 8}, "made": {"Y–O": 6}}, "neighbours_Å": "O 2.04, O 2.05, O 2.27, O 2.36, O 2.41, Y 2.48, Y 3.03", "guest's_Bader_charge_e": 0.56, "cell's_moment_μB": 0.0, "highest_filled_level": {"over_the_film's_valence_edge_eV": 1.83, "share_on_the_guest": 0.7}, "lowest_empty_level": {"over_the_film's_valence_edge_eV": 3.34, "share_on_the_guest": 0.64}, "film's_strain_energy_eV": 3.45}, "hops": [{"top_eV": 2.34, "neighbours_at_the_top_Å": "O 2.00, O 2.03, O 2.35, Si 2.48, O 2.50, O 2.56", "next_site_eV": 1.9, "neighbours_there_Å": "O 2.01, O 2.02, O 2.10, O 2.12, Si 2.27, Y 2.75", "guest_moves_Å": 2.2, "film's_largest_move_Å": 1.6, "lesser_sites_passed": 2}, {"top_eV": 3.84, "neighbours_at_the_top_Å": "O 2.04, O 2.05, O 2.27, O 2.36, O 2.41, Y 2.48, Y 3.03", "next_site_eV": 2.61, "neighbours_there_Å": "O 2.05, O 2.05, O 2.06, O 2.66, Y 2.81, Y 2.86", "guest_moves_Å": 2.9, "film's_largest_move_Å": 1.3, "lesser_sites_passed": 4}, {"top_eV": 3.03, "neighbours_at_the_top_Å": "O 2.01, O 2.04, O 2.14, Y 2.86", "next_site_eV": 1.88, "neighbours_there_Å": "O 2.05, O 2.08, O 2.12, O 2.12, Y 2.62", "guest_moves_Å": 1.1, "film's_largest_move_Å": 0.5}, {"top_eV": 3.13, "neighbours_at_the_top_Å": "O 2.02, O 2.13, O 2.18, O 2.47, O 2.50", "next_site_eV": 2.23, "neighbours_there_Å": "O 2.01, O 2.09, O 2.23, O 2.23, Y 3.41", "guest_moves_Å": 2.7, "film's_largest_move_Å": 1.2, "lesser_sites_passed": 4}, {"top_eV": 3.19, "neighbours_at_the_top_Å": "O 2.02, O 2.05, O 2.22, O 2.43", "next_site_eV": 2.09, "neighbours_there_Å": "O 2.05, O 2.06, O 2.14, O 2.23, Y 2.71", "guest_moves_Å": 1.9, "film's_largest_move_Å": 0.8}, {"top_eV": 3.05, "next_site_eV": 2.67, "neighbours_there_Å": "O 2.07, O 2.13, O 2.13, O 2.16, O 2.57, Y 2.63, Y 2.81", "guest_moves_Å": 1.2, "film's_largest_move_Å": 0.8}], "film's_bonds_changed_at_the_end": {"broken": {"Y–O": 2}, "made": {"Y–O": 1}}, "lasting_change_in_the_film_eV": 0.0}}}, "run_times": ["further relaxations at one charge, in r²SCAN at the searches' cutoff, in our DFT code, 2 runs (111 atoms): 89 to 95 s each on one H100.", "a stretch of the search for hops, in r²SCAN at the searches' cutoff, in our DFT code, 4 runs (111 atoms): 482 to 1,082 s each on one H100.", "searches for saddles and their ends with a learned potential, and not DFT, 2 runs (111 atoms): 542 to 547 s each on one shared H100.", "saddles from proposed paths, in r²SCAN at the searches' cutoff, in our DFT code (111 atoms): 306 s on one H100.", "bands that could complete a lower chain, in r²SCAN at the searches' cutoff, in our DFT code, 2 runs (111 atoms): 71 to 75 s each on one H100.", "single points in r²SCAN, with the search for lower states, in our DFT code, 7 runs (110 to 111 atoms): 128 to 1,409 s each on 8 vCPUs (AMD EPYC, AMD EPYC 9755).", "single points in r²SCAN, then r²SCAN+rVV10, then PBEsol, with the search for lower states, in our DFT code, 5 runs (111 atoms): 239 to 850 s each on 8 vCPUs (AMD EPYC, AMD EPYC 9755).", "single points in HSE06, then DD-PBE0, with the search for lower states, in our DFT code, 5 runs (111 atoms): 41 to 75 s each on one H100.", "relaxations of the film with the guest taken out, in r²SCAN at the searches' cutoff, in our DFT code, 2 runs (110 atoms): 167 to 343 s each on 4 vCPUs (AMD EPYC, AMD EPYC 9755)."]}